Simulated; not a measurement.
{"material": "amorphous Ca₅₀Si₅₀ oxynitride with 48% N", "family": "silicate glasses and oxynitrides", "design": {"base": "Si", "second": "Ca", "second_percent": 50, "third": null, "third_percent": 0, "fourth": null, "fourth_percent": 0, "nitrogen": 48}, "nominal_atomic_percent": {"Ca": 22.63, "N": 26.28, "O": 28.47, "Si": 22.63}, "method": "One cell of this glass, which learned potentials quenched from the melt and DFT then relaxed. One cell's values scatter about the glass's. Springs kept the hot anions from pairing. So fast a quench leaves more disorder than a real glass has, and the composition may really crystallise or unmix. VASP then calculated the cells in r²SCAN+rVV10 at one k-point, without spin. A cell counts as relaxed if no force is over 0.15 eV/Å. A learned potential proposes how the ions follow a strain or a field, and directions in which it slides are pinned. That can leave one cell's modulus a fifth too high. The moduli are Voigt's averages, an upper bound. Neighbours are counted within 1.32 times the cation's usual distance to its three nearest anions, and their means are over the cations. The mean bond length averages each kind of bond's median. The formation energy is from the elements' crystals and molecules, whose runs had their own cutoff and k-meshes, with no correction. The electrons' responses are plain r²SCAN's. The spectrum is of independent electrons on a finer mesh, with the empty bands raised by HSE06's shift. Tauc's line is fitted where α is 30,000 to 200,000 per cm, and no gap is given where it ends well below the cells' lowest transitions. The index is at 633 nm, from ε∞ in a finite field, with that spectrum's dispersion.", "check_against_measurements": {"summary": "Against measurements on dense films and bulk glasses of oxides and oxynitrides, this method's mean error, and its root-mean-square error in a change, were: density 1% low and 5% (45 cases); Young's modulus 18% low and 21% (29 cases); index 1% high and 3% (34 cases); dielectric constant κ 3% low and 37% (76 cases); Tauc gap 13% low and 23% (31 cases, and 1 with no value). Over amorphous materials of all sorts, they were 1% high and 2% for 50 bond lengths, and 1% high and 13% for 53 coordination numbers. No formation energy or thermal conductivity was compared.", "properties": {"density": {"bar": "met", "least_change_taken_as_resolved": "12%"}, "Young's modulus": {"bar": "missed, with an error in a change of 21% (23% among films), against a bar of 11% and 64% for predicting no change", "least_change_taken_as_resolved": "26%"}, "refractive index": {"bar": "missed, with an error in a change of 4.1% among films, against a bar of 3.5% and 19% for predicting no change", "least_change_taken_as_resolved": "7%"}, "dielectric constant κ": {"bar": "missed, with an error in a change of 37% (45% among films), against a bar of 15% and 90% for predicting no change", "least_change_taken_as_resolved": "45%"}, "Tauc gap": {"bar": "missed, with an error in a change of 23%, against a bar of 9% and 39% for predicting no change", "least_change_taken_as_resolved": "26%"}, "mean bond length": {"bar": "missed, with an error in a change of 2.7% among films, against a bar of 2% and 22% for predicting no change", "least_change_taken_as_resolved": "4%"}, "mean coordination number": {"bar": "missed, with an error in a change of 13% (15% among films), against a bar of 10% and 69% for predicting no change", "least_change_taken_as_resolved": "17%"}}}, "atoms_in_the_cell": {"Ca": 23, "N": 26, "O": 28, "Si": 22}, "density_g_per_cm3": 3.094, "youngs_modulus_gpa": 125.292, "mean_coordination": 5.2, "mean_bond_length_angstrom": 2.163, "formation_energy_ev_per_atom": -2.288, "bulk_modulus_gpa": 103.001, "shear_modulus_gpa": 48.291, "failures": [], "structure_from_the_learned_potential": {"cubic_cell_side_angstrom": 10.803, "positions_angstrom": {"Ca": [[8.267, 2.945, 0.637], [4.624, 2.041, 7.202], [5.577, 8.109, 7.018], [3.975, 9.915, 9.046], [10.595, 4.814, 10.155], [7.202, 6.07, 9.331], [10.354, 4.84, 2.887], [9.775, 8.969, 7.404], [9.479, 7.613, 0.13], [2.578, 8.761, 3.351], [2.515, 5.88, 2.2], [4.869, 7.391, 0.175], [1.88, 4.287, 5.318], [0.553, 1.613, 1.499], [7.326, 5.78, 2.358], [7.271, 10.185, 2.358], [3.993, 5.164, 8.591], [4.821, 5.394, 4.619], [4.016, 0.243, 1.38], [0.887, 0.84, 8.59], [7.488, 0.21, 5.855], [9.762, 5.303, 6.869], [0.673, 0.381, 4.594]], "N": [[0.175, 8.815, 3.95], [6.316, 10.74, 0.271], [1.158, 6.147, 3.97], [8.636, 9.921, 9.576], [2.825, 2.236, 1.428], [0.607, 9.828, 10.113], [8.429, 4.13, 4.238], [1.13, 7.315, 6.475], [4.364, 1.648, 3.648], [9.732, 1.278, 10.391], [4.059, 7.718, 4.935], [9.44, 6.816, 5.13], [7.237, 1.539, 3.577], [9.973, 6.887, 8.658], [1.882, 7.306, 9.564], [5.016, 9.771, 3.278], [9.301, 0.794, 7.491], [0.262, 2.99, 7.069], [8.229, 3.324, 6.859], [7.222, 1.69, 9.024], [9.557, 9.728, 1.488], [5.801, 3.93, 2.584], [2.843, 10.466, 4.951], [1.671, 3.044, 9.669], [6.76, 7.486, 3.9], [5.87, 3.403, 5.306]], "O": [[0.834, 10.191, 6.715], [6.142, 9.53, 8.667], [7.165, 5.83, 6.049], [7.7, 8.6, 6.209], [4.47, 7.198, 2.423], [0.99, 8.065, 1.347], [8.481, 4.079, 9.404], [6.162, 5.355, 0.41], [2.94, 0.454, 7.63], [3.808, 4.444, 0.32], [5.96, 2.678, 0.314], [6.014, 4.027, 8.339], [2.912, 3.45, 7.257], [4.501, 1.255, 9.509], [1.277, 10.494, 2.328], [3.182, 9.153, 0.261], [9.516, 1.73, 5.051], [5.345, 0.212, 5.838], [1.228, 4.38, 1.096], [3.256, 4.171, 3.525], [5.243, 6.914, 8.849], [3.217, 8.749, 7.145], [3.477, 5.915, 6.57], [7.128, 8.082, 0.014], [9.205, 5.555, 1.068], [9.594, 2.554, 2.466], [1.531, 2.348, 3.824], [1.13, 5.184, 8.145]], "Si": [[0.161, 9.269, 2.335], [2.402, 3.453, 0.34], [2.9, 7.365, 6.152], [9.924, 10.377, 10.737], [7.437, 3.303, 8.408], [0.848, 6.87, 8.279], [9.622, 2.24, 6.666], [1.527, 3.562, 8.07], [8.702, 0.798, 9.061], [0.221, 7.296, 4.788], [1.667, 8.603, 10.638], [7.356, 4.164, 5.567], [2.98, 2.604, 3.106], [5.948, 1.333, 10.151], [2.45, 10.16, 6.546], [7.011, 9.527, 10.029], [5.847, 2.626, 3.745], [5.35, 4.067, 0.978], [4.42, 0.087, 4.489], [7.846, 7.271, 5.216], [8.638, 2.498, 3.786], [5.163, 8.088, 3.675]]}}, "structure_relaxed_by_dft": {"cubic_cell_side_angstrom": 10.807, "positions_angstrom": {"Ca": [[8.141, 2.942, 0.835], [4.639, 2.011, 7.245], [5.533, 8.018, 7.143], [3.75, 9.818, 9.022], [10.503, 4.694, 10.081], [7.303, 5.97, 9.352], [10.26, 4.805, 2.747], [9.822, 8.877, 7.346], [9.503, 7.574, 0.072], [2.639, 9.161, 3.016], [2.461, 6.025, 2.517], [4.794, 7.365, 0.025], [1.789, 4.07, 5.271], [0.557, 1.671, 1.362], [7.113, 6.09, 2.173], [7.292, 10.237, 2.431], [4.071, 5.126, 8.509], [4.883, 5.389, 4.637], [4.174, 0.423, 1.272], [0.867, 0.826, 8.576], [7.5, 0.262, 5.979], [9.831, 5.355, 6.668], [0.625, 0.385, 4.519]], "N": [[0.345, 8.71, 3.898], [6.441, 10.779, 0.35], [0.844, 5.853, 4.134], [8.58, 9.835, 9.561], [2.835, 2.312, 1.423], [0.54, 9.892, 10.18], [8.552, 4.154, 4.36], [1.207, 7.231, 6.478], [4.456, 1.685, 3.565], [9.574, 1.232, 10.489], [3.561, 7.546, 4.418], [9.423, 7.179, 5.353], [7.319, 1.593, 3.586], [10.136, 6.768, 8.683], [2.08, 7.631, 9.427], [5.038, 9.761, 3.314], [9.404, 0.811, 7.571], [0.264, 3.129, 7.153], [8.249, 3.296, 6.921], [7.123, 1.525, 8.875], [9.439, 9.567, 1.495], [5.88, 3.94, 2.505], [2.856, 10.617, 4.843], [1.648, 2.966, 9.711], [6.564, 7.394, 4.2], [5.93, 3.44, 5.276]], "O": [[0.86, 10.171, 6.627], [5.914, 9.377, 8.934], [7.328, 5.809, 6.225], [7.579, 8.677, 6.393], [4.804, 7.163, 2.241], [0.962, 8.057, 1.312], [8.382, 3.893, 9.516], [6.152, 5.313, 0.307], [2.926, 0.465, 7.576], [3.817, 4.464, 0.243], [5.911, 2.631, 0.241], [5.957, 3.872, 8.302], [2.94, 3.458, 7.236], [4.447, 1.069, 9.636], [1.007, 10.573, 2.3], [3.12, 9.293, 0.434], [9.577, 1.734, 5.135], [5.365, 0.293, 5.82], [1.249, 4.509, 1.059], [3.285, 4.193, 3.558], [5.399, 6.757, 8.844], [3.317, 8.815, 6.859], [3.835, 6.198, 6.576], [7.129, 8.021, 0.144], [9.087, 5.546, 0.969], [9.669, 2.547, 2.528], [1.601, 2.307, 3.825], [1.5, 5.244, 8.379]], "Si": [[0.066, 9.208, 2.331], [2.401, 3.533, 0.341], [2.894, 7.384, 5.99], [9.821, 10.341, 10.795], [7.396, 3.189, 8.424], [1.008, 6.875, 8.299], [9.665, 2.274, 6.755], [1.594, 3.592, 8.135], [8.66, 0.733, 9.085], [0.215, 7.259, 4.814], [1.652, 8.704, 10.667], [7.411, 4.169, 5.633], [3.032, 2.626, 3.091], [5.954, 1.245, 10.124], [2.476, 10.228, 6.416], [6.98, 9.462, 10.151], [5.924, 2.676, 3.708], [5.344, 4.052, 0.91], [4.47, 0.157, 4.454], [7.782, 7.338, 5.403], [8.728, 2.527, 3.869], [5.065, 8.048, 3.631]]}}, "run_times": ["melt and quench on the learned potential PET-MAD-S 1.6 (with VASP's single points, to correct its pressure), 6 runs (97 to 100 atoms): 4,120 to 7,475 s each on 4 vCPUs (AMD EPYC, Intel Xeon).", "r²SCAN+rVV10 relaxation in VASP, 6 runs (97 to 100 atoms): 238 to 3,129 s each on 16 vCPUs (AMD EPYC, Intel Xeon).", "r²SCAN response to a field in VASP, 4 runs (97 to 100 atoms): 691 to 1,598 s each on 16 vCPUs (AMD EPYC, Intel Xeon).", "r²SCAN+rVV10 force constants in VASP, 4 runs (97 to 100 atoms): 441 to 959 s each on 16 vCPUs (AMD EPYC).", "r²SCAN+rVV10 elastic constants in VASP, 6 runs (97 to 100 atoms): 579 to 1,078 s each on 16 vCPUs (AMD EPYC, Intel Xeon).", "HSE06 levels in VASP, 4 runs (97 to 100 atoms): 118 to 286 s each on 16 vCPUs (AMD EPYC).", "r²SCAN optical spectrum in VASP, 4 runs (97 to 100 atoms): 553 to 842 s each on 16 vCPUs (AMD EPYC, Intel Xeon)."]}